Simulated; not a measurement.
{"formula": "Sc3Zr3RuBi2", "space_group": "P-62m", "property": "Mössbauer parameters", "of": {"nucleus": "99Ru"}, "method": {"name": "r²SCAN", "program": "dft", "known_error": "In our tests its isomer shifts missed 11 measured ones by 0.06 mm/s on average, of a range of 1.9."}, "notes": ["The parameters are for atoms at rest. Velocities are for the γ ray of 89.4 keV. The coupling is eQVzz, for the excited level's tabulated quadrupole moment Q of +231 mb (Stone, IAEA, INDC(NDS)-0833, 2021).", "The hyperfine field rests on the calculated magnetic order, leaves out its orbital and dipolar parts, which can be as large, and isn't given as a value. In our tests on two oxides, with parallel spins, it was 0.9 and 2.9 times the measured one.", "The isomer shift is against Ru metal, from the density at the nucleus by a straight line that is fitted to the measured shifts of 11 sites. Four of those are complex ions, which we calculated in salts of our own choice. We haven't compared this nucleus's calculated couplings with measured ones.", "Spin–orbit coupling is left out, which can move the gradients at and beside Bi. In our tests it moved some heavy elements' by next to nothing, and Bi's in Bi₂Se₃ by over half.", "The gradients are those of the magnetic state, whose order, uneven filling of the orbitals or slight distortion can give a site a gradient or an asymmetry that the structure's symmetry forbids."], "caution": "The crystal's structure or ground state is in some doubt; see the notes after the results.", "structure": {"cell": {"a": 7.946, "c": 3.808}, "sites": [["Sc", "3f", 0.3917, 0, 0], ["Zr", "3g", 0.7617, 0, 0.5], ["Ru", "1a", 0, 0, 0], ["Bi", "2d", "1/3", "2/3", 0.5]], "relaxed_in": "r²SCAN", "starting_structure": "a calculated one from the Open Quantum Materials Database"}, "values": {"sites": {"Ru": {"isomer_shift_mm_per_s": 0.35, "quadrupole_coupling_mm_per_s": 1.13, "Vzz_1e21_V_per_m2": 14.6, "asymmetry": 0, "Vzz_axis": "along c", "contact_hyperfine_field_T": null}}}, "ground_state": {"method": "r²SCAN", "program": "dft", "energy_above_hull_meV_per_atom": 79, "magnetic_order": "ferromagnetic", "kind_of_order_is_decided_in_this_method": false}, "notes_on_the_results": {"notes": ["At Ru the calculation gives a contact hyperfine field of −3.9 T, counted as positive along the crystal's net spin moment.", "By Löwdin's projections, Ru's d orbitals hold 7.39 electrons, and dxy + dx²−y² − (dxz + dyz)/2 − dz² is +0.07, with z along the axis of Vzz. These counts move charge from anions to cations, so they compare only between sites with like neighbours, and to about 0.03 electron. A positive imbalance makes Vzz more positive, but uneven p orbitals, which aren't counted, often outweigh it.", "The remaining notes are on the crystal's structure and ground state.", "The magnetic order is undecided, since the lowest states are too close to rank with confidence. DFT often gives a metal weak moments that the real one lacks, so this one's may not be real."]}, "run_times": {"this_property": ["r²SCAN single point with electric field gradients, 2 runs (9 atoms, spin-polarised): 50 s (1,088 k-points) and 86 s (2,662 k-points) on 16 vCPUs (AMD EPYC).", "r²SCAN single point (9 atoms, 637 k-points, spin-polarised): 59 s on 16 vCPUs (Intel Xeon).", "Together these used 52 vCPU-minutes."]}}